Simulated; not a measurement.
{"material": "Cmcm TaB(001) on I4₁/amd Sn(101)", "family": "joints between two conductors", "design": {"substrate": "Sn", "film": "TaB", "fit": 1}, "method": "One abrupt interface between two stoichiometric slabs in vacuum, at 0 K, with the film strained to the substrate. Indices are on the axes of each space group's standard setting. Each crystal was relaxed beforehand in r²SCAN+rVV10 in VASP. The learned potential PET-MAD ranked its faces and endings, and with D3 chose the arrangement, and but for magnetic metals and some other magnets set the film's thinning and inner displacements and each slab's far face, which DFT holds as they are. r²SCAN+rVV10 in our DFT code (PAW, 480 eV, dipole correction) relaxed up to 6 Å on each side of the interface, and the same atoms of each slab alone, for up to three pairs of endings. The values are those of the pair with the highest work of separation less the cost of its two cuts, which is the potential's less what the bare slabs gain in DFT.", "check_against_measurements": {"summary": "The works were compared with published values for 30 pairs. The 6 pairs of solid elements, whose values rest on estimated surface energies, were 0.27 J/m² off (root mean square), but the 24 of a metal on a carbide, nitride or boride, mostly measured as liquid drops and then raised by 28% (the median by which the solid metals' calculated surface energies exceed their liquids' measured surface tensions), were 1.3 J/m² too high on average, and their differences hardly beat predicting none (1.15 against 1.26 J/m²). The work functions of 41 faces, nearly all of elements, were 0.31 eV off, and 0.11 eV too low on average. Works between other compounds, and the distance, are unchecked. About a fifth of the library was added after this comparison: most of its magnets, ordered alloys and semimetals, every crystal of over 24 atoms, and those with Pr, Nd or a noble gas.", "properties": {"work of separation": {"bar": "missed, with an error in a change of 1.18 J/m², against a bar of 0.45 and 1.44 for predicting no change", "least_change_taken_as_resolved": "1.45 J/m²"}, "contact potential": {"bar": "missed, with an error in a change of 0.41 eV, against a bar of 0.30 and 0.82 for predicting no change", "least_change_taken_as_resolved": "0.45 eV"}}}, "warnings": ["Nothing tests how far the two crystals would react in time, or whether this interface could be grown. Other faces, endings or oxygen contents can give very different values."], "substrate": {"formula": "Sn", "space_group": "I4_1/amd", "lattice_lengths_A": [5.836, 5.836, 3.185], "face": "(101)", "cells_in_the_ending": 1, "outer_planes_before_relaxing": "Sn, Sn at 0.7 Å, Sn at 2.8 Å", "bare_work_function_eV": 4.13}, "film": {"formula": "TaB", "space_group": "Cmcm", "lattice_lengths_A": [3.273, 8.664, 3.15], "face": "(001)", "cells_in_the_ending": 1, "outer_planes_before_relaxing": "TaB, TaB at 1.6 Å", "on_the_relaxed_bare_face": "each element's outermost atom lies at a depth of 0.0 Å for Ta and 0.0 Å for B", "note": "The lattice lengths are the unstrained crystal's, and the bare levels the strained film's.", "bare_work_function_eV": 3.72}, "fit": "4 cells of TaB(001) on 3 of Sn(101), with [310] along [10-1], in 58.2 Å² and 94 atoms; the film is strained by +1.6% and +1.1% in the plane and −0.6% along its normal", "values": {"work_of_separation_J_per_m2": 2.61, "shortest_distance_across_A": 2.28, "contact_potential_eV": -0.41}, "standard_errors": {}, "definitions": {"work_of_separation_J_per_m2": "The energy to part the interface into two relaxed slabs, with the film still strained.", "shortest_distance_across_A": "The shortest distance between an atom of the substrate and one of the film.", "contact_potential_eV": "The film's work function less the substrate's, on the bare faces that join."}, "search": ["the learned potential PET-MAD, with D3's dispersion, relaxed 32 placings, and has a work of separation of 2.82 J/m² for this one", "Sn ends, before relaxing and in one cell of its face, in Sn, Sn at 0.7 Å, Sn at 2.8 Å", "TaB ends, before relaxing and in one cell of its face, in TaB, TaB at 1.6 Å"], "other_endings": [], "bonding": "shortest distance across 2.28 Å (B–Sn, the film's atom first); contacts within 1.17 times their covalent radii and 0.7 Å of both atoms' shortest: B–Sn 6.9 per nm² at 2.28–2.59 Å, Ta–Sn 18.9 per nm² at 2.85–3.14 Å", "structure": {"cell_A": [[4.997, 4.386, 0.0], [-8.274, 4.386, 0.0], [0.0, 0.0, 38.4]], "symbols": "Sn Sn Sn Sn Sn Sn Sn Sn Sn Sn Sn Sn Sn Sn Sn Sn Sn Sn Sn Sn Sn Sn Sn Sn Sn Sn Sn Sn Sn Sn Ta B Ta B Ta B Ta B Ta B Ta B Ta B Ta B Ta B Ta B Ta B Ta B Ta B Ta B Ta B Ta B Ta B Ta B Ta B Ta B Ta B Ta B Ta B Ta B Ta B Ta B Ta B Ta B Ta B Ta B Ta B Ta B", "substrate_atoms": 30, "positions_from_the_learned_potential_A": [[-4.31, 3.97, 6.89], [-2.13, 5.89, 7.49], [-5.43, 3.0, 9.55], [-3.21, 4.95, 10.22], [-1.56, 6.4, 12.35], [-4.34, 3.95, 13.05], [-2.62, 5.4, 15.01], [-5.49, 3.06, 15.66], [-3.95, 3.61, 18.13], [-1.79, 6.01, 18.55], [-3.74, 8.36, 6.89], [-6.56, 5.89, 7.49], [-4.86, 7.38, 9.55], [-7.63, 4.95, 10.22], [2.29, 2.01, 12.35], [4.51, 3.95, 13.05], [0.99, 1.25, 15.18], [-4.86, 7.19, 15.85], [-2.92, 8.55, 17.62], [-5.44, 6.65, 18.95], [0.11, 3.97, 6.89], [-2.7, 1.5, 7.49], [-1.01, 3.0, 9.55], [1.21, 4.95, 10.22], [-2.13, 2.01, 12.35], [0.08, 3.95, 13.05], [1.57, 5.15, 15.39], [-1.48, 2.91, 16.14], [0.52, 4.25, 18.06], [-1.69, 1.56, 19.01], [2.83, 2.5, 31.51], [-2.7, 6.54, 31.47], [-3.77, 5.0, 30.05], [-6.31, 5.32, 29.96], [-5.38, 6.88, 28.43], [-2.81, 6.55, 28.42], [-3.77, 5.0, 26.86], [-6.35, 5.33, 26.86], [-5.38, 6.88, 25.3], [-2.81, 6.55, 25.3], [-3.77, 5.0, 23.73], [-6.35, 5.33, 23.74], [-5.37, 6.88, 22.14], [-2.84, 6.55, 22.19], [-3.73, 4.99, 20.62], [-6.41, 5.32, 20.72], [-1.31, 4.69, 31.51], [1.44, 4.35, 31.47], [0.36, 2.81, 30.05], [-2.17, 3.13, 29.96], [-1.24, 4.68, 28.43], [1.33, 4.36, 28.42], [0.36, 2.81, 26.86], [-2.21, 3.14, 26.86], [-1.25, 4.68, 25.3], [1.33, 4.36, 25.3], [0.37, 2.81, 23.73], [-2.22, 3.13, 23.74], [-1.24, 4.66, 22.15], [1.29, 4.37, 22.16], [0.4, 2.82, 20.6], [-2.25, 3.16, 20.74], [-1.74, 1.4, 31.51], [1.01, 1.06, 31.47], [-3.34, 8.29, 30.05], [2.39, 4.22, 29.96], [-1.67, 1.39, 28.43], [0.9, 1.07, 28.42], [-3.34, 8.29, 26.86], [2.36, 4.24, 26.86], [-1.68, 1.39, 25.3], [0.9, 1.07, 25.3], [-3.34, 8.3, 23.72], [2.35, 4.23, 23.73], [-1.67, 1.39, 22.13], [0.86, 1.08, 22.18], [-3.28, 8.27, 20.56], [2.33, 4.24, 20.71], [-5.88, 3.59, 31.51], [-3.13, 3.25, 31.47], [0.79, 6.1, 30.05], [-1.74, 6.42, 29.96], [-5.81, 3.59, 28.43], [-3.24, 3.26, 28.42], [0.79, 6.1, 26.86], [-1.78, 6.43, 26.86], [-5.81, 3.59, 25.3], [-3.24, 3.26, 25.3], [0.8, 6.1, 23.72], [-1.79, 6.42, 23.75], [-5.8, 3.6, 22.14], [-3.28, 3.24, 22.18], [0.78, 6.09, 20.54], [-1.79, 6.42, 20.78]], "relaxed_positions_A": [[-4.31, 3.97, 6.89], [-2.13, 5.89, 7.49], [-5.43, 3.0, 9.55], [-3.21, 4.95, 10.22], [-1.56, 6.4, 12.35], [-4.34, 3.95, 13.05], [-2.62, 5.39, 14.98], [-5.47, 2.99, 15.67], [-3.95, 3.62, 18.14], [-1.76, 5.99, 18.54], [-3.74, 8.36, 6.89], [-6.56, 5.89, 7.49], [-4.86, 7.38, 9.55], [-7.63, 4.95, 10.22], [2.29, 2.01, 12.35], [4.51, 3.95, 13.05], [1.09, 1.21, 15.14], [-4.79, 7.21, 15.84], [-2.85, 8.58, 17.63], [-5.38, 6.71, 18.98], [0.11, 3.97, 6.89], [-2.7, 1.5, 7.49], [-1.01, 3.0, 9.55], [1.21, 4.95, 10.22], [-2.13, 2.01, 12.35], [0.08, 3.95, 13.05], [1.66, 5.18, 15.33], [-1.37, 2.94, 16.08], [0.6, 4.22, 18.03], [-1.66, 1.57, 19.01], [2.84, 2.51, 31.51], [-2.69, 6.55, 31.46], [-3.76, 5.02, 30.04], [-6.3, 5.33, 29.96], [-5.37, 6.89, 28.42], [-2.8, 6.56, 28.41], [-3.76, 5.01, 26.85], [-6.34, 5.35, 26.85], [-5.37, 6.89, 25.28], [-2.79, 6.56, 25.29], [-3.75, 5.01, 23.72], [-6.33, 5.34, 23.74], [-5.36, 6.89, 22.14], [-2.82, 6.56, 22.18], [-3.72, 5.01, 20.62], [-6.39, 5.32, 20.7], [-1.3, 4.7, 31.51], [1.45, 4.36, 31.46], [0.37, 2.82, 30.04], [-2.16, 3.14, 29.96], [-1.23, 4.7, 28.42], [1.34, 4.37, 28.41], [0.38, 2.82, 26.85], [-2.2, 3.15, 26.85], [-1.24, 4.69, 25.29], [1.35, 4.37, 25.29], [0.39, 2.82, 23.72], [-2.21, 3.14, 23.74], [-1.22, 4.67, 22.15], [1.31, 4.39, 22.16], [0.42, 2.83, 20.61], [-2.21, 3.18, 20.72], [-1.73, 1.41, 31.51], [1.02, 1.07, 31.46], [-3.33, 8.31, 30.04], [2.41, 4.24, 29.96], [-1.66, 1.41, 28.42], [0.91, 1.08, 28.41], [-3.33, 8.3, 26.85], [2.37, 4.25, 26.85], [-1.67, 1.41, 25.28], [0.92, 1.08, 25.29], [-3.32, 8.31, 23.71], [2.37, 4.24, 23.73], [-1.66, 1.39, 22.14], [0.88, 1.09, 22.17], [-3.27, 8.29, 20.57], [2.34, 4.26, 20.69], [-5.86, 3.61, 31.51], [-3.12, 3.26, 31.46], [0.8, 6.11, 30.04], [-1.73, 6.43, 29.96], [-5.8, 3.6, 28.42], [-3.23, 3.28, 28.41], [0.81, 6.11, 26.85], [-1.77, 6.44, 26.85], [-5.81, 3.6, 25.29], [-3.22, 3.27, 25.29], [0.81, 6.11, 23.72], [-1.77, 6.44, 23.74], [-5.79, 3.61, 22.14], [-3.27, 3.26, 22.16], [0.8, 6.11, 20.53], [-1.77, 6.44, 20.77]], "largest_force_eV_per_A": 0.03}, "run_times": ["structure search with the learned potential PET-MAD and D3 (94 atoms): 141 s on 16 vCPUs (Intel Xeon).", "r²SCAN+rVV10 relaxation of a slab in our DFT code, 3 runs (30 to 94 atoms): 46 to 272 s each on 16 vCPUs (AMD EPYC, Intel Xeon).", "r²SCAN+rVV10 single point of a slab in our DFT code, 3 runs (30 to 94 atoms): 41 to 218 s each on 16 vCPUs (AMD EPYC, Intel Xeon)."]}